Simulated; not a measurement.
{"formula": "MoSe2", "space_group": "R3m", "property": "large polarons", "method": {"name": "r²SCAN+rVV10, by Fröhlich's model and Feynman's solution of it, from the band masses, the Born charges and the vibrations at Γ, with the response to a field in r²SCAN", "program": "dft", "known_error": "In our tests on six simple semiconductors and halides, the electrons' coupling lay within 20% of the value that follows from measurements in five (listed by Devreese, arXiv:cond-mat/0004497) and was half of it in CuCl (whose measured phonon we took from memory), and holes, edges of d or f bands and compounds of Pb, Bi or Po weren't tested."}, "notes": ["Spin–orbit coupling is left out. Where the edge is made of the p, d or f levels of Se, it can change a mass severalfold, and the other values change with the mass.", "Masses are in electron masses, at the polar phonons' energy from each band edge, and α is the Fröhlich coupling. The model leaves out short-range forces, which can trap a carrier whatever its α.", "Here k is in the reciprocal vectors of the cell that is given."], "caution": "Some of these results are doubtful; see the notes after them.", "values": {"electron_frohlich_coupling": 0.026, "electron_polaron_binding_meV": 0.94, "electron_polaron_mass_m_e": 0.63, "hole_frohlich_coupling": 0.031, "hole_polaron_binding_meV": 1.1, "hole_polaron_mass_m_e": 0.92, "mean_longitudinal_polar_phonon_meV": 37}, "structure": {"cell": {"a": 3.308, "c": 19.604}, "sites": [["Mo", "3a", 0, 0, 0], ["Se", "3a", 0, 0, 0.2489], ["Se", "3a", 0, 0, 0.4178]], "relaxed_in": "r²SCAN+rVV10", "starting_structure": "a calculated one from the Open Quantum Materials Database"}, "ground_state": {"method": "r²SCAN+rVV10", "program": "dft", "energy_above_hull_meV_per_atom": 0, "magnetic_order": "none"}, "notes_on_the_results": {"notes": ["ε∞ is 13.00 and ε₀ is 13.3, and 1/ε∞ − 1/ε₀, as a mean over directions, is 0.00167. The longitudinal polar modes that screen most lie between 36 and 44 meV.", "Electrons, at a point near k = (0.19, 0.19, 0): the conductivity mass is 0.63, and α uses ⟨√m⟩² = 0.63. Summed over the polar modes, α is 0.03, and with a mean phonon of 37 meV the length √(ħ/2mω) is 12.7 Å. The polaron is bound by 0.94 meV, and its mass is 0.63.", "Holes, at the zone-boundary point k = (0, 0, 1.5): the conductivity mass is 0.92, and α uses ⟨√m⟩² = 0.92. Summed over the polar modes, α is 0.03, and with a mean phonon of 37 meV the length √(ħ/2mω) is 10.5 Å. The polaron is bound by 1.1 meV, and its mass is 0.92.", "With so narrow a calculated gap, ε∞ and a light band's mass can be far off, and the polarons' values with them.", "The remaining notes are on the crystal's structure and ground state.", "At its size, the gap in r²SCAN+rVV10 is typically 20 to 40% too narrow, by our tests, and can be under half the real one."]}, "run_times": {"this_property": ["r²SCAN+rVV10 finite-difference Γ-point phonons with their ground state (3 atoms, 256 k-points): 60 s on 4 vCPUs (AMD EPYC).", "r²SCAN DFPT permittivity and Born charges with their ground state (3 atoms, 256 k-points, 256-point k-mesh for the field's response in a reduced basis): 84 s on 4 vCPUs (AMD EPYC).", "r²SCAN+rVV10 single point with band energies, 5 runs (3 atoms, 196 k-points): from 6 s (bands at 1 k-point) to 16 s (bands at 196 k-points) on 4 vCPUs, summing to 44 s.", "Together these used 13 vCPU-minutes."]}}